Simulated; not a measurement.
{"formula": "BiCu3O2(SeO3)2Cl", "space_group": "Pmn2_1", "property": "the electronic and static permittivities, Born charges and optical vibrations at Γ", "method": {"name": "the dielectric response, starting from the crystal as relaxed in revPBE+D3", "program": "our DFT code", "run_in": "revPBE+D3", "as_run": ["Our DFT code calculated the response to a field and the vibrations at Γ by perturbation theory in revPBE+D3, for the relaxed crystal, in its magnetic order."], "by_quantity": ["birefringence: revPBE+D3, of the electrons alone, at long wavelengths; in size", "refractive index: revPBE+D3, of the electrons alone, at long wavelengths"], "in_general": "Perturbation theory gives the electronic permittivity and, except in most magnets, the Born charges. Where it can't take the ground state's functional, another stands in. Harmonic vibrations give the ions' part. Against measurements, r²SCAN's electronic permittivity was typically 5% off (HSE06's 2%), at worst 31% high or 66% low, and the top frequency 3%. Across 120 crystals, r²SCAN's static permittivity was typically 4% off below 20, and 21% above. Our DFT code gives the electrons' response and force constants. A repeat uses VASP. Our own scripts take slopes where runs give only forces or Berry phases, impose symmetry and sum rules, find the modes, and apply Gonze and Lee's formulas."}, "notes": ["Our DFT code calculated the response to a field and the vibrations at Γ by perturbation theory in revPBE+D3, for the relaxed crystal, in its magnetic order."], "caution": "Some of these results are doubtful; see the notes after them.", "structure": {"cell": {"a": 6.368, "b": 7.214, "c": 9.708}, "sites": [["Bi", "2a", 0, 0.2482, 0], ["Cu", "2a", 0, 0.7087, 0.0013], ["Cu", "4b", 0.2446, 0.4929, 0.2563], ["Se", "2a", 0, 0.8966, 0.3087], ["Se", "2a", 0, 0.8996, 0.6923], ["Cl", "2a", 0, 0.3457, 0.4808], ["O", "2a", 0, 0.5096, 0.1378], ["O", "2a", 0, 0.5115, 0.8654], ["O", "2a", 0, 0.9177, 0.1328], ["O", "2a", 0, 0.9179, 0.868], ["O", "4b", 0.2106, 0.7512, 0.6652], ["O", "4b", 0.2123, 0.7488, 0.3332]], "relaxed_in": "revPBE+D3", "starting_structure": "a measured one from the Crystallography Open Database"}, "values": {"electronic_permittivity": 6.56, "static_permittivity": null, "refractive_index": 2.561, "birefringence": 0.408, "lowest_optical_vibration_at_Γ_in_cm⁻¹": -53, "highest_vibration_at_Γ_without_the_longitudinal_shift_in_cm⁻¹": 781, "highest_vibration_at_Γ_with_the_longitudinal_shift_in_cm⁻¹": 781}, "notes_on_the_results": {"notes": ["Electronic permittivity ε∞, with the ions held: 6.74 along a, 5.43 along b and 7.50 along c, with a mean of 6.56. Well below the gap and above the vibrations, the mean gives a refractive index of 2.561, and the birefringence is 0.408. Light that passes straight through the layers has indices of 2.596 and 2.739, which differ by 0.143. In revPBE+D3, whose gaps are usually too narrow, the least direct gap is only 0.71 eV, and spin–orbit coupling is left out, so the index and the figures that follow from it may be far off.", "Born charges in e, as means over directions, with their range over an element's sites: Bi +5.04, Cu +1.68 to +1.69, Se +2.73 to +2.78, Cl −1.58, O −1.84 to −1.56.", "The static permittivity is too unsure to count as a result. A vibration at Γ is imaginary, at 53i cm⁻¹, so in revPBE+D3 the crystal would distort, unless zero-point motion or heat holds it. The ions' response holds only at a minimum. Moving the atoms along the vibration at 53i cm⁻¹ would lower the space group to Pc. From the electrons and the real vibrations alone, the static permittivity would be 1440 along a, 11.8 along b and 26.4 along c, with a mean of 493.", "Optical vibrations at Γ, without the longitudinal shift, run from 53i to 781 cm⁻¹, and number 87. The lowest one's kinetic energy is 99% O, and the highest one's 90% O. With the field that a long polar wave brings, the highest frequency in any direction is 781 cm⁻¹.", "By site, the lowest vibration's kinetic energy is 34% O5, 31% O6, 17% O3 and 17% O4."], "on_the_method": {"caveats": ["In revPBE+D3, whose gaps are usually too narrow, the least direct gap is only 0.71 eV, and spin–orbit coupling is left out, so the index and the figures that follow from it may be far off.", "The static permittivity is too unsure to count as a result. A vibration at Γ is imaginary, at 53i cm⁻¹, so in revPBE+D3 the crystal would distort, unless zero-point motion or heat holds it."]}}, "run_times": {"this_calculation": ["Our DFT code, revPBE+D3 DFPT Γ-point phonons, permittivity and Born charges with their ground state (60 atoms, 48 k-points, 192-point k-mesh for the field's response in a reduced basis, spin-polarised): 12 h on 32 vCPUs (AMD EPYC)."]}}